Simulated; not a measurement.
{"formula": "HgZn2S3", "space_group": "Fdd2", "property": "point defect", "of": {"defect": "Hg vacancy"}, "method": {"name": "HSE06 supercell at one k-point, with the atoms held where r²SCAN left them after a search in PBEsol, and corrected for its size", "program": "VASP 6.6.1, with our DFT code for the band gap and the permittivities, and pydefect 0.10.1 for the correction", "known_error": "This sort of defect wasn't checked systematically, but donors' levels deeper than 0.1 eV were 0.3 eV from measured ones on average, and anion vacancies' 0.5 eV; it binds localised holes less deeply than our study in r²SCAN, by up to 2 eV in the widest gaps."}, "notes": ["Charges from +4 to −2 were calculated, in a supercell of 72 atoms whose images lie 11.1 Å apart. There, at one mean-value k-point, away from Γ, VASP relaxed 40 defect structures with PBEsol, and then, with r²SCAN, the best at each charge that the defect held. A relaxation stops, often at its first step in the second functional, once it is predicted to gain under 4 meV more in the first or 8 meV in the second, and that gain is counted. One that runs out of steps may have up to 50 meV left. The size correction (after Kumagai and Oba) uses a static permittivity of 11.5 to 12.2 by axis.", "VASP then ran HSE06 on seven of the defect's structures and on the perfect cell, with the atoms held. Those are the states that were stable in r²SCAN or might become so, and the hybrid hasn't tested any other charge. The valence-band top is the perfect cell's highest level, moved by r²SCAN's step from its k-point to the true top, and the gap of 2.1 eV is HSE06's by our DFT code. These values leave out spin–orbit coupling, which hardly changes the ground state's gap.", "At a charge of 0 or above, the vacancy's holes can bond the anions around it in many ways. So further starting structures brought those anions together, or moved one towards the empty site. The most promising new structures, if any, were also relaxed in r²SCAN, and count where it finds them clearly lower. A still lower one isn't ruled out.", "Only the nearest neighbours are listed, so longer bonds may be left out.", "The remaining notes are on the crystal's structure and ground state.", "The gap in r²SCAN is typically 20 to 30% too narrow, by our tests."], "structure": {"cell": {"a": 7.88, "b": 23.652, "c": 11.056}, "sites": [["Hg", "16b", 0.0033, 0.1707, 0], ["Zn", "8a", 0, 0, 0.4993], ["Zn", "8a", 0, 0, 0.9994], ["Zn", "16b", 0.0003, 0.165, 0.4996], ["S", "16b", 0.0012, 0.2584, 0.1338], ["S", "16b", 0.0161, 0.4207, 0.6224], ["S", "16b", 0.0174, 0.0824, 0.617]], "relaxed_in": "r²SCAN", "starting_structure": "a calculated one from the Alexandria database"}, "values": {"host_band_gap_eV": 2.11, "stable_charges": null, "transition_levels": [{"charges": "+4/+2", "above_valence_band_eV": null, "below_conduction_band_eV": null}, {"charges": "+2/0", "above_valence_band_eV": 0.49, "below_conduction_band_eV": 1.61}, {"charges": "0/-2", "above_valence_band_eV": 0.86, "below_conduction_band_eV": 1.25}]}, "ground_state": {"method": "r²SCAN", "program": "our DFT code", "energy_above_hull_meV_per_atom": 21, "magnetic_order": "none"}, "notes_on_the_results": {"notes": ["As the Fermi level rises through the gap, the defect's charge seems to go from +4 to +2, then 0, then −2. (+4/+2) isn't settled: at a charge of +3, no state was found that holds its electron, but with a calculated band mass of 0.17 free-electron masses that would be bound too tightly for a hydrogen-like model. Whatever that state's energy, the charges +4 and +2 cross 0.28 eV above the valence-band top and 1.82 eV below the conduction-band bottom. The charge of +2 may not be stable at all, since the state at a charge of +3 may lie lower. (+2/0) lies 0.49 eV above the valence-band top and 1.61 eV below the conduction-band bottom. It takes more than one electron at once (negative U), and there the charge +1 lies 0.83 eV higher. (0/−2) lies 0.86 eV above the valence-band top and 1.25 eV below the conduction-band bottom. It takes more than one electron at once (negative U), and there the charge −1 lies 0.29 eV higher.", "Counting from the valence-band top, the study from r²SCAN's energies, in the same gap, has (+4/+2) unsettled at 0.17 eV; (+2/0) at 0.46 eV; (0/−1) at 0.73 eV; (−1/−2) at 0.82 eV. That study's energy at a charge of −1 isn't plain r²SCAN's, whose self-interaction tends to spread a carrier. The trapped hole's energy is taken from its orbital, as calculated in the same structure without that carrier.", "At a charge of −2, its 4 nearest S (at first 2.55 Å away) move about 0.2 Å inwards. At a charge of 0, one S atom nearby moves 1.2 Å towards the site, and then has 1 S at 2.10 Å and 1 Zn at 2.41 Å, while one other S atom moves 0.7 Å towards the site. At a charge of +2, one S atom nearby moves 3.1 Å, into the empty site, and then has 2 S at 2.14 to 2.23 Å. At a charge of +4, one S atom nearby moves 2.2 Å, into the empty site, and then has 2 S at 1.96 to 2.13 Å, while one other S atom moves 2.2 Å towards the site, and 4 atoms have between them formed 3 S–S bonds of 1.96 to 2.13 Å.", "With self-interaction taken out, the study in r²SCAN traps a hole 0.82 eV from the valence-band top, at a charge of −1. Methods can differ by half an eV or more on such a carrier, even on one structure."]}, "run_times": {"this_property": ["Our DFT code, r²SCAN single point (24 atoms, 25 k-points): 24 s on 4 vCPUs (AMD EPYC).", "Our DFT code, HSE06 single point (24 atoms, 32 k-points): 2.3 min on 32 vCPUs (AMD EPYC).", "Our DFT code, r²SCAN single point with band energies (24 atoms, 48 k-points, bands at 4 k-points): 37 s on 4 vCPUs (AMD EPYC).", "Our DFT code, r²SCAN DFPT Γ-point phonons, permittivity and Born charges with their ground state (24 atoms, 48 k-points, further k-points of its own for the field's response): 6.1 min on 16 vCPUs (AMD EPYC).", "pydefect, finite-size charge corrections, 49 runs: 2 to 8 s each on 4 vCPUs, summing to 2.7 min.", "Its runs, timed or not, include those on the perfect crystal, and the semilocal search for the defect's structures."]}}